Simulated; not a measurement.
{"formula": "Ba2Au4GeSi3", "space_group": "P-4m2", "property": "optical response and colour of a metal", "method": {"name": "r²SCAN", "program": "dft", "known_error": "In our tests on 21 metals, its reflectance near 633 nm missed the measured one by 4 percentage points in the median, but by 19 to 28 in copper, TiN and AuAl₂, and in an earlier test by 38 in VN."}, "notes": ["The spectrum is that of independent particles, without local fields or spin–orbit coupling. The free electrons' damping isn't calculated, but taken as 0.1 eV. The transitions between bands are smeared by 0.1 eV, and their lifetimes, which would smooth peaks and dips, are left out.", "A reflectance is a flat surface's at normal incidence, and the colour is that of its mirror reflection in daylight. They and ε are means over polarisations. The film is free-standing and has that mean ε, and the sunlight is AM1.5G. The sphere is far smaller than the wavelength, and a value for a range is a mean over photon energy.", "r²SCAN puts the filled d bands of Au too high, so any transitions from them begin too low, in a true metal by some tenths of an eV.", "The lowest plasmon is taken as the first energy at which ε₁ rises through zero with an ε₂ under 2, or under 5 if that zero is sharp. The strongest peak of energy loss can lie far higher. Over 8 eV ε₁ often grazes zero, so the plasmon can be many eV wide, and another zero could have counted. Its energy hasn't been tested against measurement."], "values": {"unscreened_plasma_energy_of_free_electrons_eV": 4.86, "least_unscreened_plasma_energy_over_polarisations_eV": 3.4, "polarisation_of_plasmon_and_onset": "across c", "lowest_plasmon_eV": 12.16, "interband_onset_eV": null, "reflectance_percent": {"450 nm": 44, "550 nm": 50, "633 nm": 54, "650 nm": 56}, "permittivity_at_633_nm": {"ε1": -4.4, "ε2": 13}, "interband_ε2": {"0.5 eV": 63, "0.75 eV": 32, "1 eV": 21, "1.25 eV": 18, "1.5 eV": 18, "2 eV": 13, "3 eV": 10, "5 eV": 6.7}, "plasmonic_quality_−ε1/ε2_at_633_nm": 0.34, "colour_CIELAB": {"L*": 77, "a*": 1, "b*": 6, "C*": 6}, "sunlight_absorbed_by_an_opaque_piece_percent": 39, "daylight_through_a_10_nm_film_percent": 34, "width_of_hyperbolic_range_eV": 0.0, "absorption_of_a_small_sphere_in_water_um2_per_um3": {"400 to 700 nm": 22, "700 to 1350 nm": 6.7}, "mean_interband_ε2_from_800_to_2500_nm": 27}, "structure": {"cell": {"a": 4.555, "c": 10.436}, "sites": [["Ba", "2g", 0, 0.5, 0.2504], ["Au", "1a", 0, 0, 0], ["Au", "1b", 0.5, 0.5, 0], ["Au", "2g", 0, 0.5, 0.6273], ["Ge", "1c", 0.5, 0.5, 0.5], ["Si", "1d", 0, 0, 0.5], ["Si", "2g", 0, 0.5, 0.8765]], "relaxed_in": "r²SCAN", "starting_structure": "a calculated one from the Alexandria database"}, "ground_state": {"method": "r²SCAN", "program": "dft", "energy_above_hull_meV_per_atom": 60, "magnetic_order": "none"}, "notes_on_the_results": {"notes": ["The free electrons' plasma energy is 4.86 eV (5.4 across c and 3.4 along c). The plasmon is given for light polarised across c, where the crystal conducts best. That polarisation's ε₁ first rises through zero at 4.58 eV, but with an ε₂ of 5.0 that is too damped to count as a plasmon. The lowest zero that is sharp, or has little loss, is the plasmon at 12.16 eV.", "For light polarised across c, the ε₂ of the transitions between bands is already over 1 at 0.3 eV, the lowest energy that is looked at, so no onset is given. A clear window, in which it stays under 1 just above the plasmon, is looked for only where the plasmon lies under 5 eV.", "At 633 nm, depending on the polarisation, it reflects 57% across c and 50% along c, a contrast of 7 points.", "Between 0.5 and 5 eV, a small sphere of it in water absorbs with its most prominent peak at 4.08 eV, where its cross-section for each volume is 63 μm² per μm³ and ε is −1.7 + 5.3i for the polarisation that absorbs most. The sphere's plasmon needs ε₁ near −3.5 and a small ε₂.", "From 2.44 eV to 4.57 eV, ε₁ is negative for one polarisation and positive for another, and that is the widest of several such stretches. But to count as hyperbolic it has to be larger in size than ε₂ in both, and no such range is 0.05 eV wide. Within that stretch it comes nearest at 2.64 eV, where ε is −4.4 + 12i across c and 2.6 + 6.1i along c."]}, "run_times": {"this_property": ["r²SCAN single point with independent-particle optics (10 atoms, 294 k-points, 147-point k-mesh for the optics, 135 bands, k·p interpolation between the k-points): 89 s on 4 vCPUs (Intel Xeon)."]}}